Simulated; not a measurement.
{"formula": "BaCu2Ga2", "space_group": "I4/mmm", "property": "optical response and colour of a metal", "method": {"name": "r²SCAN", "program": "dft", "known_error": "In our tests on 21 metals, its reflectance near 633 nm missed the measured one by 4 percentage points in the median, but by 19 to 28 in copper, TiN and AuAl₂, and in an earlier test by 38 in VN."}, "notes": ["The spectrum is that of independent particles, without local fields or spin–orbit coupling. The free electrons' damping isn't calculated, but taken as 0.1 eV. The transitions between bands are smeared by 0.1 eV, and their lifetimes, which would smooth peaks and dips, are left out.", "A reflectance is a flat surface's at normal incidence, and the colour is that of its mirror reflection in daylight. They and ε are means over polarisations. The film is free-standing and has that mean ε, and the sunlight is AM1.5G. The sphere is far smaller than the wavelength, and a value for a range is a mean over photon energy.", "r²SCAN puts the filled d bands of Cu too high, so any transitions from them begin too low, in a true metal by some tenths of an eV.", "The lowest plasmon is taken as the first energy at which ε₁ rises through zero with an ε₂ under 2, or under 5 if that zero is sharp. The strongest peak of energy loss can lie far higher. Over 8 eV ε₁ often grazes zero, so the plasmon can be many eV wide, and another zero could have counted. Its energy hasn't been tested against measurement."], "caution": "The crystal's structure or ground state is in some doubt; see the notes after the results.", "structure": {"cell": {"a": 4.386, "c": 11.221}, "sites": [["Ba", "2a", 0, 0, 0], ["Cu", "4d", 0, 0.5, 0.25], ["Ga", "4e", 0, 0, 0.3422]], "relaxed_in": "r²SCAN", "starting_structure": "a calculated one from the Open Quantum Materials Database"}, "values": {"unscreened_plasma_energy_of_free_electrons_eV": 4.97, "least_unscreened_plasma_energy_over_polarisations_eV": 4.06, "polarisation_of_plasmon_and_onset": "across c", "lowest_plasmon_eV": 10.88, "interband_onset_eV": null, "reflectance_percent": {"450 nm": 52, "550 nm": 57, "633 nm": 64, "650 nm": 65}, "permittivity_at_633_nm": {"ε1": -9.6, "ε2": 16}, "interband_ε2": {"0.5 eV": 18, "0.75 eV": 16, "1 eV": 17, "1.25 eV": 23, "1.5 eV": 31, "2 eV": 14, "3 eV": 7.1, "5 eV": 5.3}, "plasmonic_quality_−ε1/ε2_at_633_nm": 0.61, "colour_CIELAB": {"L*": 81, "a*": 2, "b*": 5, "C*": 5}, "sunlight_absorbed_by_an_opaque_piece_percent": 39, "daylight_through_a_10_nm_film_percent": 31, "width_of_hyperbolic_range_eV": 0.0, "absorption_of_a_small_sphere_in_water_um2_per_um3": {"400 to 700 nm": 24, "700 to 1350 nm": 5.3}, "mean_interband_ε2_from_800_to_2500_nm": 21}, "ground_state": {"method": "r²SCAN", "program": "dft", "energy_above_hull_meV_per_atom": 76, "magnetic_order": "none"}, "notes_on_the_results": {"notes": ["The free electrons' plasma energy is 4.97 eV (5.4 across c and 4.1 along c). The plasmon is given for light polarised across c, where the crystal conducts best. That polarisation's ε₁ first rises through zero at 1.26 eV, but with an ε₂ of 24 that is too damped to count as a plasmon. The lowest zero that is sharp, or has little loss, is the plasmon at 10.88 eV. By axis, the lowest plasmons are: none under 8 eV (a zero at 1.26 eV is too damped) across c and 3.60 eV (a zero at 0.87 eV is too damped) along c.", "Up to 8 eV, the mean ε₂ of the transitions between bands has a local peak of 31 at 1.5 eV. For light polarised across c, the ε₂ of the transitions between bands is already over 1 at 0.3 eV, the lowest energy that is looked at, so no onset is given. A clear window, in which it stays under 1 just above the plasmon, is looked for only where the plasmon lies under 5 eV.", "At 633 nm, depending on the polarisation, it reflects 63% across c and 67% along c, a contrast of 4 points.", "The absorption of a small sphere of it in water has no strong, clear peak between 0.5 and 5 eV, but rises to 96 μm² per μm³ by 5 eV. The sphere's plasmon needs ε₁ near −3.5 and a small ε₂.", "From 3.60 eV to 4.61 eV, ε₁ is negative for one polarisation and positive for another, and that is the widest of several such stretches. But to count as hyperbolic it has to be larger in size than ε₂ in both, and no such range is 0.05 eV wide. Within that stretch it comes nearest at 4.45 eV, where ε is −2.4 + 6.6i across c and 2.7 + 7.3i along c.", "The remaining notes are on the crystal's structure and ground state.", "Another structure of this formula, one from Alexandria in space group C2/c, lies 39 meV per atom below the crystal."]}, "run_times": {"this_property": ["r²SCAN single point with independent-particle optics (5 atoms, 576 k-points, 76 bands, k·p interpolation between the k-points): 52 s on 4 vCPUs (Intel Xeon)."]}}